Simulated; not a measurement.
{"formula": "Ba6Pt2PI3", "space_group": "C2/m", "property": "relaxed structure and formation energy", "method": {"name": "r²SCAN+rVV10", "program": "our DFT code"}, "notes": ["A learned potential took the relaxation's first steps, and DFT finished it. No distortion of lower symmetry was looked for, except any that an order of spins or orbitals brings, so the crystal may be unstable against one.", "The values with spin–orbit coupling rest on a further run, with no atom moved and the spins started along c. All the others leave it out. In our tests on six compounds, our DFT code and VASP differed by 0.01 eV per atom on average in the coupling's effect on the formation energy.", "The hull is built from a list of measured and predicted phases of these elements, in the same method. Most of those were relaxed by a learned potential and then loosely by DFT, which in a few left the potential's cell as it was.", "In our tests the cohesive energies of 22 transition metals missed by 0.4 eV per atom on average, and a compound carries its elements' errors in proportion.", "The states at the Fermi level are averaged over about 0.1 eV.", "A label such as Ba1 counts that element's sites, in the structure's order.", "Our list of phases has no other structure of this formula, so none was compared."], "caution": "Some of these results are doubtful; see the notes after them.", "structure": {"cell": {"a": 7.996, "b": 13.859, "c": 8.796, "beta": 107.76}, "sites": [["Ba", "4i", 0.268, 0, 0.7989], ["Ba", "8j", 0.2344, 0.1676, 0.2016], ["Pt", "4g", 0, 0.333, 0], ["P", "2a", 0, 0, 0], ["I", "2d", 0, 0.5, 0.5], ["I", "4h", 0, 0.1647, 0.5]], "relaxed_in": "r²SCAN+rVV10", "before_relaxation": {"source": "a calculated one from the Alexandria database", "space_group": "C2/m", "cell": {"a": 8.149, "b": 14.117, "c": 8.954, "beta": 107.78}, "sites": [["Ba", "4i", 0.2651, 0, 0.8006], ["Ba", "8j", 0.2325, 0.1659, 0.1991], ["Pt", "4g", 0, 0.3332, 0], ["P", "2a", 0, 0, 0], ["I", "2d", 0, 0.5, 0.5], ["I", "4h", 0, 0.1653, 0.5]]}}, "values": {"formation_energy_eV_per_atom": -1.41, "energy_above_hull_meV_per_atom": 33, "cohesive_energy_eV_per_atom": 4.2, "band_gap_eV": 0.0, "states_at_fermi_level_per_eV_per_atom": 0.66, "unenhanced_sommerfeld_coefficient_mJ_per_K2_per_mol_of_atoms": 1.57, "density_g_per_cm3": 5.82, "volume_Å3_per_atom": 38.68, "magnetic_order": "ferromagnetic", "kind_of_order_is_decided_in_this_method": false, "net_moment_μB_per_formula_unit": 0.81, "formation_energy_with_spin_orbit_eV_per_atom": -1.381, "band_gap_with_spin_orbit_eV": 0.0, "dimensions_of_bonding": 3, "is_polar": false, "nearest_neighbours_Å": {"Ba–Pt": 3.14, "Ba–P": 3.17, "Ba–I": 3.64}, "neighbours": {"Ba1": "2 Pt at 3.15 Å, 1 P at 3.17 Å and 3 I (2 at 3.64 and 1 at 3.65 Å)", "Ba2": "2 Pt at 3.14 and 3.15 Å, 1 P at 3.17 Å and 3 I at 3.66 Å", "Pt": "6 Ba (2 at 3.14 and 4 at 3.15 Å) [octahedron, angles 85 to 94°]", "P": "6 Ba at 3.17 Å [PBa₆ octahedron, angles 86 to 94°]", "I1": "6 Ba (2 at 3.65 and 4 at 3.66 Å) [IBa₆ octahedron, angles 78 to 102°]", "I2": "6 Ba (2 at 3.64 and 4 at 3.66 Å) [IBa₆ octahedron, angles 78 to 102°]"}, "lowest_mixture_of_other_formulas": [{"formula": "Ba2PtI", "space_group": "R-3m", "share_of_atoms": 0.667, "formation_energy_eV_per_atom": -1.31, "structure_is_from": "OQMD"}, {"formula": "Ba2PI", "space_group": "R-3m", "share_of_atoms": 0.333, "formation_energy_eV_per_atom": -1.711, "structure_is_by_analogy": true}], "energy_above_that_mixture_meV_per_atom": 33}, "notes_on_the_results": {"notes": ["Its moments are too faint for the states to be ranked, so the kind of order isn't decided.", "Through its 1 P and 3 I, each Ba shares edges with 5 Ba, and corners with 10 Ba (Ba–P/I–Ba 78 to 180°). That count leaves out Pt.", "The formation energy is relative to bcc Ba, fcc Pt, black P (measured enthalpies usually start from red P or else from white P, which lies higher) and solid I₂.", "DFT often gives a metal weak moments that the real one lacks, so this one's may not be real.", "Its states at the Fermi level have no value with spin–orbit coupling, since the ground state and the further runs with it and without it don't all have the same net moment, which may or may not be the coupling's doing.", "The moments vanish in a run with spin–orbit coupling, so the magnetic order that is given may exist only without it."], "on_the_method": {"known_error": "On compounds with a large volume per atom in our tests, it missed measured formation enthalpies by 0.06 eV per atom and volumes by 1.7% on average. Its competing phases and elements may have used any of our builds. Put on one zero, their energies agreed within 0.13 meV per atom in nine of ten, but about one magnetic run in fifty ended in another state."}}, "run_times": {"relaxation_and_ground_state": ["The learned potential PET-MAD, first guess at the structure, which DFT may not use (12 atoms): 18 s on 4 vCPUs (Intel Xeon).", "Our DFT code, r²SCAN+rVV10 single point (12 atoms, 3×3×3 k-mesh, spin-polarised): 49 s on 4 vCPUs (Intel Xeon).", "Our DFT code, r²SCAN+rVV10 single point, 8 runs (12 atoms, 80 k-points, light settings): from 9 s to 98 s (spin-polarised) on 16 vCPUs (Intel Xeon), summing to 5.7 min.", "Our DFT code, r²SCAN+rVV10 relaxation, 2 runs (12 atoms, spin-polarised): 64 s (100 k-points, 5 steps) and 87 s (200 k-points, 2 steps) on 16 vCPUs (Intel Xeon).", "Our DFT code, r²SCAN+rVV10 single point with band energies, 3 runs (12 atoms, 200 k-points, spin-polarised): from 76 s (bands at 47 k-points) to 82 s (bands at 160 k-points) on 16 vCPUs (Intel Xeon), summing to 3.9 min.", "Our DFT code, r²SCAN+rVV10 single point with density of states (12 atoms, 45 k-points, 360-point k-mesh for the density of states, spin-polarised): 49 s on 16 vCPUs (Intel Xeon).", "Our DFT code, r²SCAN+rVV10+SOC single point with density of states (12 atoms, 45 k-points, 360-point k-mesh for the density of states): 4.2 min on 16 vCPUs (Intel Xeon).", "Together these used 4.6 vCPU-hours."]}}